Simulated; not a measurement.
{"molecule": "WCl3", "what": "How tungsten trichloride ionises, takes up an electron and breaks into ions, in the gas", "formula": "Cl3W", "about": "Each species is calculated as one molecule in vacuum, in its lowest form found. Molecules are chosen to fill series, and some have never been made.", "series": ["The ions of MCl3, in the gas", "The ions of WCl2X, in the gas", "The ions of WX3, in the gas", "The ions of WHₙCl3, in the gas", "The ions of WH₃₋ₙClₙ, in the gas", "The ions of WFₙCl3, in the gas", "The ions of WF₃₋ₙClₙ, in the gas", "The ions of WClₙ, in the gas", "The ions of WCl3Brₙ, in the gas", "The ions of WCl₃₋ₙBrₙ, in the gas", "The ions of WCl₃₋ₙ(NH2)ₙ, in the gas", "The ions of WCl₃₋ₙ(OH)ₙ, in the gas", "Ions by the loss of Cl from MCl3, in the gas", "Ions by the loss of Cl from WCl2X, in the gas", "Ions by the loss of X from WCl2X, in the gas", "Ions by the loss of X from WX3, in the gas", "Ions by the loss of Cl from WHₙCl3, in the gas", "Ions by the loss of Cl from WH₃₋ₙClₙ, in the gas", "Ions by the loss of Cl from WFₙCl3, in the gas", "Ions by the loss of Cl from WF₃₋ₙClₙ, in the gas", "Ions by the loss of Cl from WClₙ, in the gas", "Ions by the loss of Cl from WCl3Brₙ, in the gas", "Ions by the loss of Cl from WCl₃₋ₙBrₙ, in the gas"], "method": {"program": "PySCF 2.15.1, with density fitting. Our own code converges most of its orbitals, by direct minimisation, moves the atoms, and does some of its sums in a faster order.", "structures": "Relaxed in ωB97X-D3(BJ) and def2-TZVP (def2-SVP on C and H past 12 atoms), with core potentials beyond Kr, and with diffuse s and p functions for an anion. Differences of its forces gave the harmonic vibrations. Hirshfeld's charges and spins rest on spherical, spin-restricted Hartree–Fock atoms in their ground configurations, with fractional fillings.", "search": "A neutral's shapes, conformers and spins were searched with the learned potential OrbMol-v2, and then with DFT. Each ion was relaxed in its likely spins, first in def2-SVP, from the neutral's structure, from forms that the potential proposed and, with up to 8 atoms, from stretched and bent ones. It's the lowest form that any start reached, even if its bonds changed. Other isomers weren't searched for, and may lie lower.", "energies": "Differences of single points on those structures, with all electrons and scalar relativity (X2C), in x2c-TZVPPall with diffuse s, p and d functions (on H, x2c-TZVPall with a diffuse s). Each electronic state is the lowest found in ωB97X-D3(BJ), and the other methods start from it. Open shells are unrestricted, and so is a singlet where that was found to lower it. The main method is ωB97M-V, whose VV10 term is added after convergence, and B2GP-PLYP is a double hybrid. Each species has the spin that is lowest in ωB97M-V, unless all three other functionals put another lower. PBE0, and r²SCAN more so, tend to spread a hole or an extra electron too widely, which makes such ions too stable. An anion counts only if it holds its electron, in ωB97M-V and at its own structure, since the energy of one that doesn't depends on the basis.", "CCSD(T)": "On BHandHLYP's determinant of the same state, in x2c-QZVPPall with diffuse s to f functions (on H, x2c-TZVPPall with diffuse s and p). The empty orbitals are cut to the natural ones with fillings over about 10⁻⁴, and MP2 adds the rest. The valence is correlated, with the outer core of groups 1 to 12 and the filled d shell of groups 13 and 14. It isn't extrapolated to a complete basis.", "shared_terms": "Every method's value includes the same spin–orbit shift, from two-component X2C with Boettger's screening, in a split-valence basis, with 30% exact and 70% non-collinear Slater exchange, whose spin part is scaled where a transition metal's spin would otherwise change. In tests that scaling itself lowered a state by up to 0.14 eV (2% of an ionisation energy), and which states had it isn't recorded. The shift can also miss much of a degenerate level's lowering, which matters most in small radicals of heavy metals. Adiabatic values and thresholds are for 0 K, with the same unscaled zero-point energies. Vertical ones have none. An affinity is positive where the anion lies below the neutral.", "neutrals_whose_search_was_refined_in_PBE0-D3(BJ)_in_dft": ["WCl3", "WCl2"]}, "checks_against_measurements": ["On 24 measured vertical ionisation energies of transition metals' compounds (d⁰ and d¹⁰ halides and oxides, metallocenes and two carbonyls), ωB97M-V is off by a mean of 0.22 eV (2.3%), which passes the limit of 5% that was set beforehand, as do its trends. It had no case like this one, so this counts as unchecked.", "On 23 measured adiabatic ionisation energies of transition metals' compounds (small oxides, carbonyls, Cp compounds and three monofluorides), ωB97M-V is off by a mean of 0.22 eV (2.9%), which passes the limit of 5% that was set beforehand, as do its trends. It had no case like this one, so this counts as unchecked.", "On 36 measured adiabatic electron affinities of transition metals' compounds (mostly oxides and carbonyls, with only two halides), ωB97M-V is off by a mean of 0.20 eV (9.8%), which passes the limit of 12% that was set beforehand, as do its trends. It had no case like this one, so this counts as unchecked.", "On 14 measured vertical detachment energies (two thirds of them of metal halides' closed-shell anions), ωB97M-V is off by a mean of 0.13 eV (2.7%), but that is too few to judge. It gave no value for 1 more. Its mean signed error is -2.0%, and its largest is 0.22 eV. Its differences between related molecules are 17% off, and 5 of the 5 that are clearly not zero have the right sign. The other methods' mean errors are PBE0-D3(BJ) 11.1% on 14, r²SCAN-D4 15.0% on 14, B2GP-PLYP-D3(BJ) 5.4% on 14, CCSD(T) 1.2% on 14.", "On 16 measured thresholds of dissociative ionisation (of halomethanes, three hydrides and three carbonyls), ωB97M-V is off by a mean of 0.25 eV (2.1%), which passes the limit of 3% that was set beforehand, as do its trends. It had no case like this one, so this counts as unchecked.", "Vertical affinities and the other thresholds have no check of their own."], "check_of_the_search": "120 of these molecules, of up to 25 atoms, were drawn at random and calculated again from other starts, with twice the search. Of 63 main-group ones, 59 kept their ionisation energies and adiabatic affinity within 0.05 eV (about 0.5% of an ionisation energy), and in 1 a value changed by over 0.2 eV or only one search found the ion. Of 57 with a transition metal, 54 kept their ionisation energies and adiabatic affinity within 0.05 eV (about 0.5% of an ionisation energy), and in none a value changed by over 0.2 eV or only one search found the ion.", "check_in_a_second_code": "Psi4 1.11 repeated ωB97M-V's single points for 56 small molecules drawn at random, from its own first guess and with no search for the electronic state. Of 99 adiabatic ionisation energies and affinities, 88 agree within 0.02 eV (about 0.2% of an ionisation energy, or 1% of an affinity), and 9 differ by over 0.1 eV. In 8 of those Psi4's total energies are the higher, as they would be if it stopped in a higher state. The median difference is 0.3 meV. ", "doubts": ["Some of these results are doubtful; see the notes after them."], "ionisation": {"vertical_ionisation_energy": {"eV": {"ωB97M-V": 8.54, "PBE0-D3(BJ)": 8.47, "r²SCAN-D4": 8.28, "B2GP-PLYP-D3(BJ)": 8.34, "CCSD(T)": 8.43}, "agreement": "They agree on its sign, and span 0.26 eV (3% of ωB97M-V's).", "of_which_eV": {"spin–orbit": -0.16}}, "adiabatic_ionisation_energy": {"eV": {"ωB97M-V": 8.31, "PBE0-D3(BJ)": 8.22, "r²SCAN-D4": 8.07, "B2GP-PLYP-D3(BJ)": 8.13, "CCSD(T)": 8.25}, "agreement": "They agree on its sign, and span 0.24 eV (3% of ωB97M-V's).", "of_which_eV": {"zero-point": 0.01, "spin–orbit": -0.1}}, "the_ion's_relaxation_from_the_neutral's_structure_in_ωB97M-V_eV": -0.29, "the_orbital_that_is_emptied_in_ωB97M-V": {"percent_on": {"W 5d": 73, "Cl 3p": 24}, "rms_radius_Å": 1.6, "without_that_electron_it_is_a": "triplet"}}, "attachment": {"vertical_electron_affinity": {"eV": {"ωB97M-V": 1.5, "PBE0-D3(BJ)": 1.34, "r²SCAN-D4": 1.35, "B2GP-PLYP-D3(BJ)": 1.53, "CCSD(T)": 1.57}, "agreement": "They agree on its sign, and span 0.23 eV (15% of ωB97M-V's).", "of_which_eV": {"spin–orbit": 0.15}}, "adiabatic_electron_affinity": {"eV": {"ωB97M-V": 1.84, "PBE0-D3(BJ)": 1.79, "r²SCAN-D4": 1.73, "B2GP-PLYP-D3(BJ)": 1.74, "CCSD(T)": 1.85}, "agreement": "They agree on its sign, and span 0.12 eV (7% of ωB97M-V's).", "of_which_eV": {"zero-point": 0.02, "spin–orbit": 0.0}}, "anion's_vertical_detachment_energy": {"eV": {"ωB97M-V": 2.6, "PBE0-D3(BJ)": 2.58, "r²SCAN-D4": 2.5, "B2GP-PLYP-D3(BJ)": 2.52, "CCSD(T)": 2.58}, "agreement": "They agree on its sign, and span 0.10 eV (4% of ωB97M-V's).", "of_which_eV": {"spin–orbit": 0.0}}, "the_ion's_relaxation_from_the_neutral's_structure_in_ωB97M-V_eV": -0.48, "the_extra_electron's_orbital_in_the_relaxed_anion_in_ωB97M-V": {"percent_on": {"W 5d": 65, "Cl 3p": 24, "W 6s": 6}, "rms_radius_Å": 1.7, "without_that_electron_it_is_a": "quartet"}}, "breaking": {"a_threshold_is": "The least energy that an electron has to bring, for two parts at rest in their lowest forms. An ion can appear later than that, since no barrier or rate of breaking is calculated, and attachment happens only at the molecule's resonances, which aren't calculated either. A negative threshold means that the step gives out energy. To break a bond into neutrals or an ion pair, an electron usually has to excite the molecule first, which can take several eV more than the energy given. Only the breaks that are listed were calculated, and another, such as one within a ligand or the loss of H2 or HX, may need less.", "breaks": [{"parts": [{"species": "WCl2", "name": "tungsten dichloride", "spins": {"WCl2": "quintet", "WCl2⁺": "quartet", "WCl2⁻": "quartet"}, "in_ωB97M-V_eV": {"adiabatic ionisation energy": 8.04, "adiabatic electron affinity": 2.15}}, {"species": "Cl", "name": "chlorine atom", "spins": {"Cl": "doublet", "Cl⁺": "triplet", "Cl⁻": "singlet"}, "in_ωB97M-V_eV": {"adiabatic ionisation energy": 12.99, "adiabatic electron affinity": 3.59}}], "thresholds": [{"bond dissociation energy at 0 K": "WCl3 → WCl2 + Cl", "eV": {"ωB97M-V": 4.46, "PBE0-D3(BJ)": 4.44, "r²SCAN-D4": 4.52, "B2GP-PLYP-D3(BJ)": 4.5, "CCSD(T)": 4.37}, "agreement": "They agree on its sign, and span 0.15 eV (3% of ωB97M-V's).", "of_which_eV": {"zero-point": -0.04, "spin–orbit": -0.04}}, {"dissociative ionisation": "e⁻ + WCl3 → WCl2⁺ + Cl + 2 e⁻", "eV": {"ωB97M-V": 12.5, "PBE0-D3(BJ)": 12.45, "r²SCAN-D4": 12.44, "B2GP-PLYP-D3(BJ)": 12.41, "CCSD(T)": 12.35}, "agreement": "They agree on its sign, and span 0.15 eV (1% of ωB97M-V's).", "of_which_eV": {"zero-point": -0.03, "spin–orbit": -0.05}, "dissociation_energy_of_WCl3⁺_into_these_in_ωB97M-V_eV": 4.19}, {"dissociative ionisation": "e⁻ + WCl3 → WCl2 + Cl⁺ + 2 e⁻", "eV": {"ωB97M-V": 17.44, "PBE0-D3(BJ)": 17.41, "r²SCAN-D4": 17.55, "B2GP-PLYP-D3(BJ)": 17.39, "CCSD(T)": 17.27}, "agreement": "They agree on its sign, and span 0.28 eV (2% of ωB97M-V's).", "of_which_eV": {"zero-point": -0.04, "spin–orbit": -0.01}, "dissociation_energy_of_WCl3⁺_into_these_in_ωB97M-V_eV": 9.14}, {"dissociative attachment": "e⁻ + WCl3 → WCl2⁻ + Cl", "eV": {"ωB97M-V": 2.31, "PBE0-D3(BJ)": 2.66, "r²SCAN-D4": 2.87, "B2GP-PLYP-D3(BJ)": 2.47, "CCSD(T)": 2.31}, "agreement": "They agree on its sign, and span 0.56 eV (24% of ωB97M-V's).", "of_which_eV": {"zero-point": -0.05, "spin–orbit": -0.27}, "dissociation_energy_of_WCl3⁻_into_these_in_ωB97M-V_eV": 4.16}, {"dissociative attachment": "e⁻ + WCl3 → WCl2 + Cl⁻", "eV": {"ωB97M-V": 0.87, "PBE0-D3(BJ)": 0.92, "r²SCAN-D4": 0.95, "B2GP-PLYP-D3(BJ)": 0.99, "CCSD(T)": 0.85}, "agreement": "They agree on its sign, and span 0.14 eV (16% of ωB97M-V's).", "of_which_eV": {"zero-point": -0.04, "spin–orbit": 0.0}, "dissociation_energy_of_WCl3⁻_into_these_in_ωB97M-V_eV": 2.72}, {"ion pair": "e⁻ + WCl3 → WCl2⁺ + Cl⁻ + e⁻", "eV": {"ωB97M-V": 8.91, "PBE0-D3(BJ)": 8.93, "r²SCAN-D4": 8.87, "B2GP-PLYP-D3(BJ)": 8.91, "CCSD(T)": 8.83}, "agreement": "They agree on its sign, and span 0.10 eV (1% of ωB97M-V's).", "of_which_eV": {"zero-point": -0.03, "spin–orbit": -0.01}}]}], "notes": ["In ωB97M-V the lowest dissociative ionisation here is e⁻ + WCl3 → WCl2⁺ + Cl + 2 e⁻, at 12.50 eV. It's the lowest in the other methods too.", "In ωB97M-V the lowest dissociative attachment here is e⁻ + WCl3 → WCl2 + Cl⁻, at 0.87 eV. It's the lowest in the other methods too."]}, "structures": [{"species": "WCl3", "spin": "quartet", "⟨S²⟩_in_ωB97M-V": 3.76, "spins_relaxed": ["doublet", "quartet"], "electronic_energies_of_other_low_spins_over_this_one_eV": {"doublet": {"ωB97M-V": 0.48, "PBE0-D3(BJ)": 0.58, "r²SCAN-D4": 0.42, "B2GP-PLYP-D3(BJ)": 0.52, "note": "This is a mixture of spins (⟨S²⟩ is 1.53 in ωB97M-V), so the pure doublet's gap may differ much."}}, "in_ωB97X-D3(BJ)": {"parts": [{"part": "W", "count": 1, "Hirshfeld_charge_e": 0.42, "Hirshfeld_spin": 2.65}, {"part": "Cl", "count": 3, "distances_Å": {"W–Cl": 2.249}, "Hirshfeld_charge_e": -0.14, "Hirshfeld_spin": 0.12}], "angles_degrees": {"Cl–W–Cl": [120]}, "zero_point_energy_eV": 0.095, "harmonic_wavenumbers_cm⁻¹": "73 98 98 406 428 428", "atoms_Å": "W 0.000 0.000 0.000; Cl -2.169 -0.596 0.030; Cl 1.244 -0.185 1.864; Cl 0.924 0.785 -1.894"}}, {"species": "WCl3⁺", "spin": "triplet", "⟨S²⟩_in_ωB97M-V": 2.01, "spins_relaxed": ["singlet", "triplet", "quintet"], "electronic_energies_of_other_low_spins_over_this_one_eV": {"singlet": {"ωB97M-V": 0.0, "PBE0-D3(BJ)": 0.13, "r²SCAN-D4": 0.04, "B2GP-PLYP-D3(BJ)": 0.05, "note": "This is a mixture of spins (⟨S²⟩ is 0.54 in ωB97M-V), so the pure singlet's gap may differ much."}}, "starts_relaxed": {"by the learned potential": 40, "by DFT": 15}, "in_ωB97X-D3(BJ)": {"parts": [{"part": "W", "count": 1, "Hirshfeld_charge_e": 0.74, "Hirshfeld_spin": 1.8}, {"part": "Cl", "count": 1, "distances_Å": {"W–Cl": 2.187}, "Hirshfeld_charge_e": 0.05, "Hirshfeld_spin": 0.15}, {"part": "Cl", "count": 2, "distances_Å": {"W–Cl": 2.167}, "Hirshfeld_charge_e": 0.11, "Hirshfeld_spin": 0.02}], "angles_degrees": {"Cl–W–Cl": [114, 115, 131]}, "zero_point_energy_eV": 0.101, "harmonic_wavenumbers_cm⁻¹": "40 50 110 465 469 488", "atoms_Å": "W 0.000 0.000 0.000; Cl -2.095 -0.628 0.023; Cl 1.044 -0.215 1.887; Cl 0.686 0.747 -1.916"}}, {"species": "WCl3⁻", "spin": "quintet", "⟨S²⟩_in_ωB97M-V": 6.01, "spins_relaxed": ["singlet", "triplet", "quintet"], "electronic_energies_of_other_low_spins_over_this_one_eV": {"triplet": {"ωB97M-V": 0.45, "PBE0-D3(BJ)": 0.57, "r²SCAN-D4": 0.42, "B2GP-PLYP-D3(BJ)": 0.47, "note": "This is a mixture of spins (⟨S²⟩ is 2.36 in ωB97M-V), so the pure triplet's gap may differ much."}}, "starts_relaxed": {"by the learned potential": 54, "by DFT": 17}, "in_ωB97X-D3(BJ)": {"parts": [{"part": "W", "count": 1, "Hirshfeld_charge_e": 0.11, "Hirshfeld_spin": 3.52}, {"part": "Cl", "count": 1, "distances_Å": {"W–Cl": 2.361}, "Hirshfeld_charge_e": -0.35, "Hirshfeld_spin": 0.14}, {"part": "Cl", "count": 2, "distances_Å": {"W–Cl": 2.378}, "Hirshfeld_charge_e": -0.38, "Hirshfeld_spin": 0.17}], "angles_degrees": {"Cl–W–Cl": [92, 134, 135]}, "zero_point_energy_eV": 0.075, "harmonic_wavenumbers_cm⁻¹": "56 75 118 316 317 331", "atoms_Å": "W 0.000 0.000 0.000; Cl -2.294 -0.557 0.045; Cl 1.732 -0.050 1.629; Cl 1.497 0.802 -1.668"}}], "notes_on_the_results": {"doubts": ["The singlet of WCl3⁺ lies too close to its triplet to be sure of its spin.", "The triplet of WCl2 lies too close to its quintet to be sure of its spin.", "The methods disagree on the spin of WCl2⁻: the sextet is lower in PBE0-D3(BJ) and r²SCAN-D4, by up to 0.41 eV. The relaxed WCl2⁻ is taken as the quartet in every method."]}, "run_times": ["ωB97X-D3(BJ) relaxations of a neutral species, with its vibrations, and its single points in four functionals and with spin–orbit coupling, and its ions at that structure, its Hartree–Fock orbitals and its dipole in small fields, in PySCF, 3 runs (1 to 4 atoms): 20 to 1,191 s each on 4 vCPUs (AMD EPYC).", "CCSD(T) in a quadruple-zeta basis, in PySCF, 6 runs (4 atoms): 373 to 1,015 s each on 16 vCPUs (AMD EPYC, Intel Xeon).", "search over the ions' shapes, conformers and spins, with the learned potential OrbMol-v2, 2 runs (3 to 4 atoms): 28 to 32 s each on 4 vCPUs (AMD EPYC).", "ωB97X-D3(BJ) relaxations of a cation, with its vibrations, and its single points in four functionals and with spin–orbit coupling, in PySCF, 3 runs (1 to 4 atoms): 14 to 1,649 s each on 4 vCPUs (AMD EPYC, Intel Xeon).", "ωB97X-D3(BJ) relaxations of an anion, with its vibrations, and its single points in four functionals and with spin–orbit coupling, in PySCF, 3 runs (1 to 4 atoms): 13 to 2,433 s each on 4 vCPUs (AMD EPYC, Intel Xeon).", "CCSD(T) in a quadruple-zeta basis, in PySCF, 6 runs (3 atoms): 191 to 472 s each on 8 vCPUs (AMD EPYC, Intel Xeon).", "CCSD(T) in a quadruple-zeta basis, in PySCF, 3 runs (1 atoms): 6 to 10 s each on 4 vCPUs (AMD EPYC)."]}